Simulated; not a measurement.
{"formula": "BaRhCu", "space_group": "P-6m2", "property": "Bader charges", "method": {"name": "r²SCAN, with Bader's analysis of the density", "program": "our DFT code", "known_error": "In our tests on over 100 crystals, our DFT code's and VASP's mean charges of an element differed by 0.01 e in the median, and by about 0.3 e at most, in perchlorates, where our DFT code's match a calculation with all the electrons."}, "notes": ["A Bader charge is not an oxidation state: in a salt it's usually smaller, and in an alloy it also counts how the atoms share the space.", "Our own script averages the atoms' charges, and gives any maximum of the density on a bond between two like atoms of a non-metal or metalloid to those atoms.", "Electrons between the atoms, as in an electride, count as an atom's unless the density has a maximum there."], "values": {"mean_charges_e": {"Ba": 1.22, "Rh": -0.89, "Cu": -0.33}, "mean_basin_volumes_Å3": {"Ba": 26.5, "Rh": 26.2, "Cu": 19.1}}, "structure": {"cell": {"a": 4.219, "c": 4.653}, "sites": [["Ba", "1a", 0, 0, 0], ["Rh", "1d", "1/3", "2/3", 0.5], ["Cu", "1f", "2/3", "1/3", 0.5]], "relaxed_in": "r²SCAN", "starting_structure": "a calculated one from the Alexandria database"}, "ground_state": {"method": "r²SCAN", "program": "our DFT code", "energy_above_hull_meV_per_atom": 83, "magnetic_order": "none"}, "run_times": {"this_property": ["Our DFT code, r²SCAN single point with Bader charges (3 atoms, 3,584 k-points): 19 s on 4 vCPUs (AMD EPYC)."]}}